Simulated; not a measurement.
{"formula": "Fr2RbPuCl6", "space_group": "Fm-3m", "property": "band gap", "method": {"name": "HSE06, without phonons or spin–orbit coupling", "program": "dft", "known_error": "We have no test on such magnets, and in our tests on four magnetic dioxides of actinides HSE06 missed the measured gap by 0.3 eV on average."}, "notes": ["The least direct gap is taken within one spin.", "Spin–orbit coupling, which is left out, splits a partly filled f shell, and may change this gap markedly.", "The remaining notes are on the crystal's structure and ground state.", "Nearly all the compounds of Fr from which the hull is built are copies of like elements' compounds, so a missing competing phase is likelier than usual.", "A partly filled 5f shell has several states in r²SCAN, and a calculation can end in one that is up to 0.1 eV per atom above the lowest, with another gap and another ranking of the magnetic orders.", "r²SCAN puts the filled 5f levels of plutonium too high and the empty ones too low, so the real gap may be much wider than r²SCAN's, as it was by 1.5 to 2 eV in our tests of three dioxides.", "r²SCAN+rVV10 can choose the wrong magnetic order, or give one to a crystal that really has none."], "caution": "The crystal's structure or ground state is in some doubt; see the notes after the results.", "values": {"band_gap_eV": 3.77, "gap_type": "indirect, but nearly direct", "valence_top_at": "Γ", "conduction_bottom_at": "L", "least_direct_gap_eV": 3.78, "least_direct_gap_at": "L", "band_gap_with_spin_orbit_eV": null}, "structure": {"cell": {"a": 11.488}, "sites": [["Fr", "8c", 0.25, 0.25, 0.25], ["Rb", "4a", 0, 0, 0], ["Pu", "4b", 0.5, 0.5, 0.5], ["Cl", "24e", 0.2655, 0, 0]], "relaxed_in": "r²SCAN+rVV10", "starting_structure": "a guess, made by putting other elements into another crystal's structure, with its cell estimated from like compounds, by learned potentials and a fit to DFT's volumes"}, "ground_state": {"method": "r²SCAN+rVV10", "program": "dft", "energy_above_hull_meV_per_atom": 30, "band_gap_eV": 1.17, "band_gap_with_spin_orbit_eV": 0.92, "magnetic_order": "ferromagnetic", "kind_of_order_is_decided_in_this_method": false}, "notes_on_the_results": {"notes": ["Both edges belong to the majority spin.", "HSE06 with spin–orbit coupling isn't set up here for magnets. The change that the coupling makes in r²SCAN+rVV10 would leave a gap of 3.52 eV, but what it does to this partly filled shell there needn't hold in HSE06.", "The remaining notes are on the crystal's structure and ground state.", "The ground state's moments on plutonium are the spins alone, without the orbital moments that spin–orbit coupling brings. The real moments on plutonium, and their order, may be quite different, or they may vanish.", "The magnetic order is undecided, since the orders that were compared may have ended in different structures or states.", "A distortion to a lower symmetry strains the crystal by up to 0.3%, which is averaged out in the structure that is given.", "A run with spin–orbit coupling can settle in several states, so it was started both afresh and from the saved density of a run without the coupling. The two ended 3 meV per Pu atom apart, which is too close to rank. The values with the coupling are those of the start from the density, and the fresh start had a gap of 1.01 eV. These starts can't rule out a still lower state. Each run that read the density was on the DFT code, and its time includes a repeat of the run that saved it."]}, "run_times": {"this_property": ["HSE06 single point with band energies, 2 runs (10 atoms, 3×3×3 k-mesh, bands at 5 k-points, spin-polarised): 4.1 to 5.9 min each on 32 vCPUs (Intel Xeon).", "PBEsol+U single point, 2 runs (10 atoms, 2×2×2 k-mesh, spin-polarised): 15 to 18 s each on 4 vCPUs (Intel Xeon).", "PBEsol+U search for the lowest filling of the orbitals (10 atoms, 2×2×2 k-mesh, spin-polarised, light settings): 57 s on 4 vCPUs (Intel Xeon).", "Together these used 5.4 vCPU-hours."]}}